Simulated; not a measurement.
{"formula": "C4H10N10O8P2Zn3", "space_group": "C2/c", "property": "relaxed structure and formation energy", "method": {"name": "r²SCAN+rVV10", "program": "dft", "known_error": "On molecular and organic crystals with hydrogen in our tests, none with a Hubbard U, it put 14 formation energies 0.1 eV per atom below their measured enthalpies, and made volumes 5% too small, on average. Its competing phases and elements may have used any of our builds. Put on one zero, their energies agreed within 0.13 meV per atom in nine of ten, but about one magnetic run in fifty ended in another state."}, "notes": ["The hull is built from a list of measured and predicted phases of these elements, in the same method. Most of those were relaxed by a learned potential and then loosely by DFT, which in a few left the potential's cell as it was.", "The formation energy leaves out zero-point energy, which matters with so much hydrogen, and in our tests those of compounds rich in N–H bonds lay 0.06 to 0.19 eV per atom below their measured enthalpies.", "An organic compound can lie far above the hull and still keep, since its bonds change only over high barriers.", "The groups are judged by their atoms' distances, and leave out bonds to metals.", "A label such as Zn1 counts that element's sites, in the structure's order.", "Our list of phases has no other structure of this formula, so none was compared.", "The gap in r²SCAN+rVV10 is typically 20 to 30% too narrow, by our tests."], "values": {"formation_energy_eV_per_atom": -0.884, "energy_above_hull_meV_per_atom": 44, "cohesive_energy_eV_per_atom": 4.59, "band_gap_eV": 4.41, "gap_is_direct": true, "least_direct_gap_eV": 4.41, "density_g_per_cm3": 2.73, "volume_Å3_per_atom": 9.62, "magnetic_order": "none", "covalent_groups_of_non_metals_per_formula_unit": {"C2H5N5": 2, "PO4": 2}, "dimensions_of_bonding": 3, "is_polar": false, "nearest_neighbours_Å": {"N–H": 1.01, "C–N": 1.32, "P–O": 1.53, "Zn–O": 1.9, "Zn–N": 1.96}, "neighbours": {"Zn1": "2 N at 1.96 Å and 2 O at 1.96 Å [ZnN₂O₂ tetrahedron, angles 100 to 115°]", "Zn2": "3 O (1 at 1.90, 1 at 1.94 and 1 at 1.96 Å) and 1 N at 2.01 Å [ZnO₃N tetrahedron, angles 101 to 116°]", "C1 and C2": "3 N at 1.32 to 1.36 Å", "P": "4 O at 1.53 to 1.56 Å", "O1, O2, O3 and O4": "1 P at 1.53 to 1.56 Å and 1 Zn at 1.90 to 1.96 Å (P–O–Zn 120 to 127°)", "N1 and N5": "2 H at 1.01 to 1.02 Å (117 to 119° apart) and 1 C at 1.34 Å", "N2": "1 C at 1.32 Å, 1 N at 1.38 Å (C–N–N 104°) and 1 Zn at 1.96 Å", "N3": "1 H at 1.03 Å, 1 C at 1.33 Å and 1 N at 1.38 Å (C–N–N 109°)", "N4": "2 C at 1.35 and 1.36 Å (104° apart) and 1 Zn at 2.01 Å", "H1, H4 and H5": "1 N at 1.01 Å, facing 1 O at 2.10 to 2.19 Å (N–H···O 138 to 151°)", "H2 and H3": "1 N at 1.02 to 1.03 Å, facing 1 O at 1.76 to 1.92 Å (N–H···O 154 to 166°)"}, "shortest_distances_of_other_pairs_Å": {"Zn–Zn": 3.69}, "lowest_mixture_of_other_formulas": [{"formula": "NH4Zn(NH3)PO4", "space_group": "P2_1/c", "share_of_atoms": 0.495, "formation_energy_eV_per_atom": -1.19}, {"formula": "N2", "space_group": "P4_2/mnm", "share_of_atoms": 0.18, "formation_energy_eV_per_atom": -0.047, "structure_is_from": "the Materials Project"}, {"formula": "NH4Zn4(NH3)(PO4)3", "space_group": "P-1", "share_of_atoms": 0.156, "formation_energy_eV_per_atom": -1.649, "structure_is_from": "the Materials Project"}, {"formula": "C", "share_of_atoms": 0.108}, {"formula": "ZnO", "space_group": "P6_3mc", "share_of_atoms": 0.034, "formation_energy_eV_per_atom": -1.665, "structure_is_from": "the Materials Project"}, {"formula": "Zn2PN3", "space_group": "Cmc2_1", "share_of_atoms": 0.026, "formation_energy_eV_per_atom": -0.601, "structure_is_from": "the Materials Project"}], "energy_above_that_mixture_meV_per_atom": 44}, "measured": ["Measured at an unlisted temperature: a = 19.004 Å, b = 5.206 Å, c = 16.252 Å and β = 114.02° (Chang et al., Dalton Transactions, 2016; COD 7038994). The relaxed volume is 3.1% smaller. In the measured cell, the relaxed fractional coordinates put every atom but H within 0.10 Å of its measured place, and every H within 0.27 Å. A measured place of H is often rough, above all where it was found with X-rays, which hardly see H and put it too near the atom that it is bonded to.", "Measured: volume 9.89 Å³/atom (296 K, diffraction)."], "structure": {"cell": {"a": 18.844, "b": 5.127, "c": 16.147, "beta": 114.19}, "sites": [["Zn", "4e", 0, 0.225, 0.25], ["Zn", "8f", 0.1819, 0.4331, 0.0342], ["C", "8f", 0.0746, 0.3584, 0.1273], ["C", "8f", 0.1473, 0.3108, 0.6852], ["P", "8f", 0.1462, 0.0724, 0.4166], ["O", "8f", 0.0669, 0.0207, 0.8423], ["O", "8f", 0.1426, 0.3687, 0.4248], ["O", "8f", 0.1597, 0.0606, 0.0081], ["O", "8f", 0.2099, 0.0107, 0.8854], ["N", "8f", 0.0403, 0.1584, 0.0716], ["N", "8f", 0.0583, 0.4298, 0.1963], ["N", "8f", 0.1053, 0.3568, 0.7328], ["N", "8f", 0.1294, 0.4877, 0.6177], ["N", "8f", 0.202, 0.8742, 0.2037], ["H", "8f", 0.008, 0.0386, 0.0924], ["H", "8f", 0.0734, 0.0735, 0.0425], ["H", "8f", 0.0978, 0.2455, 0.7819], ["H", "8f", 0.2076, -0.001, 0.7542], ["H", "8f", 0.2131, 0.0627, 0.6506]], "relaxed_in": "r²SCAN+rVV10", "before_relaxation": {"source": "a measured one from the Crystallography Open Database", "space_group": "C2/c", "cell": {"a": 19.004, "b": 5.206, "c": 16.252, "beta": 114.02}, "sites": [["Zn", "4e", 0, 0.2188, 0.25], ["Zn", "8f", 0.1814, 0.4363, 0.0328], ["C", "8f", 0.0742, 0.3571, 0.1272], ["C", "8f", 0.1461, 0.3216, 0.6851], ["P", "8f", 0.1468, 0.0665, 0.416], ["O", "8f", 0.0698, 0.0173, 0.8397], ["O", "8f", 0.1435, 0.3543, 0.4278], ["O", "8f", 0.1577, 0.0739, 0.0038], ["O", "8f", 0.2113, 0.0087, 0.8872], ["N", "8f", 0.0407, 0.1599, 0.0718], ["N", "8f", 0.0572, 0.4246, 0.1949], ["N", "8f", 0.1044, 0.3668, 0.7318], ["N", "8f", 0.1292, 0.4943, 0.6182], ["N", "8f", 0.1995, 0.8626, 0.2038], ["H", "8f", 0.0129, 0.0645, 0.0902], ["H", "8f", 0.0725, 0.0962, 0.0454], ["H", "8f", 0.1083, 0.2714, 0.7832], ["H", "8f", 0.2131, 0.0466, 0.7582], ["H", "8f", 0.2186, 0.0926, 0.6651]]}}, "notes_on_the_results": {"notes": ["DFT reaches this structure both by itself and after a learned potential has taken the relaxation's first steps. No distortion of lower symmetry was looked for, except any that an order of spins or orbitals brings, so the crystal may be unstable against one.", "Through its 2 O and 2 N, Zn1 shares corners with 2 C and 2 P. Through its 3 O and 1 N, Zn2 shares corners with 2 C and 3 P. Through its 3 N, C1 shares corners with 2 Zn and 1 C (C–N–C 104°). Through its 3 N, C2 shares corners with 1 Zn and 1 C (C–N–C 104°). Through its 4 O, P shares corners with 4 Zn.", "The formation energy is relative to hcp Zn, graphite, black P (measured enthalpies usually start from red P or else from white P, which lies higher), O₂ molecules, N₂ molecules and H₂ molecules.", "The relaxed crystal is itself among the listed phases, and the Materials Project or the COD lists a sample in its space group.", "No moments survive from a start with parallel spins.", "The band gap is direct, at Γ."]}, "run_times": {"relaxation_and_ground_state": ["The learned potential PET-MAD, first guess at the structure, which DFT may not use (74 atoms): 37 s on 4 vCPUs (AMD EPYC).", "r²SCAN+rVV10 single point, 3 runs (74 atoms): from 20 s (54 k-points) to 23 s (25 k-points, spin-polarised) on 16 vCPUs (AMD EPYC), summing to 64 s.", "r²SCAN+rVV10 relaxation, 2 runs (74 atoms): 27 s (12 k-points, 9 steps) and 29 s (25 k-points, 8 steps) on 16 vCPUs (AMD EPYC).", "r²SCAN+rVV10 single point with band energies, 2 runs (74 atoms, 25 k-points): 13 s (bands at 5 k-points) and 36 s (bands at 52 k-points) on 16 vCPUs (AMD EPYC).", "Together these used 48 vCPU-minutes."]}}